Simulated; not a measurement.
{"formula": "BAs", "crystal": "BAs", "space_group": "F-43m", "property": "how much a point defect lowers the lattice thermal conductivity", "of": {"defect": "Cr on B's site", "site": "4a (0, 0, 0)", "charge": 0, "unpaired_electrons": 3, "guest's_distance_from_that_site_in_r²SCAN_Å": 0.13, "masses_amu": {"Cr": 52.0, "B": 10.8}, "1e20_per_cm3_as_percent_of_the_atoms": 0.14}, "series": ["Defects on B's site in BAs, at a charge of 0, as scatterers of heat", "Cr on B's site in BAs, at each charge, as a scatterer of heat", "Cr on B's site in different crystals, at a charge of 0, as a scatterer of heat"], "method": {"programs": "VASP 6.6.1 for the forces, phono3py 4.13 for three-phonon scattering and the Boltzmann equation, FourPhonon 1.3 for four-phonon scattering, and our own scripts for the sum over the three lowest branches, isotope scattering (by Tamura's formula), relaxations, force constants and T-matrix", "steps": ["The defect's spin and starting structure were taken from a separate search of ours in VASP, among several structures. By that search's energies in r²SCAN, set against HSE06's band edges, this is its stable charge for Fermi levels from 0.64 to 1.44 eV above the valence-band top, in a gap of 1.83 eV.", "It was relaxed in r²SCAN in supercells of 64 and 216 sites, and from r²SCAN's structure in HSE06 and in PBEsol in 64, each at that method's own lattice constants, with its spin held. Since one k-point can distort a defect in the small supercell, r²SCAN relaxed it there with 4 symmetric ones, and the force that one alone then leaves was taken out of the other two methods' relaxations. Its distances and stretching constants are given for the large supercell in r²SCAN, and for the small one in the other two. ", "In each of those, force constants were calculated for the guest and its first neighbours, and for any far-moved or spin-bearing atoms and their neighbours, by moves of ±0.02 Å, with symmetry used for equivalent atoms. In r²SCAN's small supercell that was done for the nearest 17 atoms, out to about the second neighbours, and every method takes the outer ones' part from there. HSE06 and PBEsol take the change from the small supercell to the large one from r²SCAN. Further out, to about 9 Å, the change in the force constants comes from the defect's strain and the pure crystal's third-order constants.", "Each phonon's rate of scattering is the T-matrix's, which holds to all orders for one defect in an endless crystal (after Mingo and others, 2010). It's averaged over the defect's orientations, multiplied by the concentration, and added to the phonon's other rates. A rate that is given for a frequency is a weighted mean over the phonons within about 12% of it, each scaled to it as the fourth power (or within about 20% and as the square, for the pure crystal's). So near a sharp resonance it can be far from the rate at that very frequency. Mass and bonds interfere, so their separate parts don't add up to the whole. A resonance here is a frequency at which one scattering channel's phase shift rises through an odd multiple of π/2, where that channel scatters as strongly as it can. It may be sharp or very broad, and is counted only if the shift goes on by at least 0.1π before it falls back. The shifts are found with the crystal's spectrum smoothed over about 0.2% of its highest frequency, so a resonance that needs a sharper feature of that spectrum, such as a flat band's edge, isn't counted. In 200 tests on coarser grids of frequencies and wavevectors, 96% gave the same result within 3%. In the others the lowest resonance moved by up to 60%, or was found on only one grid.", "The pure crystal was relaxed in each method, at 0 K and with no thermal expansion. HSE06's was relaxed in r²SCAN with the hybrid's change in the forces and stress added, as found in a supercell of 64 atoms.", "Its harmonic force constants come from moving each atom by ±0.02 Å, in r²SCAN in a supercell of 216 atoms. HSE06's and PBEsol's are those, plus the method's own difference from r²SCAN in 64 atoms. Each supercell has one k-point, away from Γ, and a cutoff of 420 eV. The dipoles' long-range part has VASP's Born charges in PBEsol, and the electronic permittivity in r²SCAN from our DFT code.", "Its third- and fourth-order constants were fitted to the forces in small, randomly shaken supercells, in r²SCAN and in PBEsol. HSE06 has no fit of its own. It takes r²SCAN's, with the third order multiplied by 1.04, the ratio of the two methods' cubic forces in one shaken supercell.", "The conductivity is the lattice's alone, with three-phonon, four-phonon and natural isotope scattering, and is a mean over directions unless one is named. Relaxation times were summed over a mesh of 29,791 wavevectors, except in the three lowest branches, which our own script summed over 6,000 distinct ones that crowd towards Γ. There the three- and four-phonon rates are interpolated, with the three-phonon ones near Γ calculated on meshes two and four times as fine. For longer waves than were calculated, both are taken to fall as the square of the frequency. What the full solution of the Boltzmann equation adds to the relaxation times' result was taken from a mesh of 9,261 wavevectors, and the tunnelling between branches was added."], "known_error": "This method missed our pass mark against measurements at 300 K. For 11 impurities that give few free carriers, r²SCAN's added thermal resistivity is typically off by a factor of 1.6, either way, where the mark was 1.5. The worst three are off by 2.5 to 3, and the conductivity itself typically by 22%. Of 21 pairs of their samples that differ clearly, 15 are in the right order. A twelfth impurity gave no result. The change in the force constants is cut off beyond the nearest atoms, in every method alike. Against r²SCAN's own forces for a frozen sound wave, on ten dopants, that put the bonds' part of the scattering off by about 10% in the middle of the acoustic band, and by a typical factor of 1.5 (2.7 at worst) at the lowest frequencies tested, either way. Against published calculations of 12 defects, r²SCAN's added resistivity is within 40% for nine. For three shallow dopants it's about two to four times smaller than theirs, which we haven't explained."}, "results": {"r²SCAN": {"mean_conductivity_at_300_K_W_per_m_K": {"pure": 1450, "1e17 per cm³": 1390, "1e18 per cm³": 1070, "1e19 per cm³": 380, "1e20 per cm³": 61.9, "1e21 per cm³": 7.94}, "defects_per_cm3_that_lower_it_by": {"a tenth": 2.9e+17, "half": 3.2e+18}, "with_1e20_defects_per_cm3": {"fall_at_300_K_percent": 96, "added_thermal_resistivity_at_300_K_m_K_per_kW": 15, "conductivity_at_300_K_with_part_of_the_scattering_W_per_m_K": {"the change of mass alone": 350, "the change of the bonds alone": 63.7}, "other_conductivities_W_per_m_K": {"at 200 K": {"pure": 2620, "with_defects": 61.9}, "at 400 K": {"pure": 882, "with_defects": 60.2}, "at 600 K": {"pure": 435, "with_defects": 55.1}, "with boundaries that limit free paths to 20 nm, at 300 K": {"pure": 24.7, "with_defects": 16.2}, "with boundaries that limit free paths to 100 nm, at 300 K": {"pure": 111, "with_defects": 36.1}, "with boundaries that limit free paths to 1000 nm, at 300 K": {"pure": 617, "with_defects": 54.5}}, "below_which_half_of_the_heat_is_carried_by_relaxation_times_at_300_K": {"frequency_THz": {"pure": 5.7}, "free_path_nm": {"pure": 870}}, "mean_scattering_rates_of_phonons_at_300_K_per_ns": {"1.5 THz": {"by_their_mass_alone": 0.074, "in_the_pure_crystal": 3.8}, "2 THz": {"by_their_mass_alone": 0.26, "in_the_pure_crystal": 7.9}, "3 THz": {"by_their_mass_alone": 1.9, "in_the_pure_crystal": 8.1}, "4 THz": {"by_their_mass_alone": 13, "in_the_pure_crystal": 4.7}, "6 THz": {"by_their_mass_alone": 14, "in_the_pure_crystal": 3.8}, "8 THz": {"by_their_mass_alone": 5.9, "in_the_pure_crystal": 9.2}}}, "lowest_resonance": {"frequency_THz": 0.91}, "the_guest's_neighbours": [{"to": "1 As", "distance_Å": 2.3, "stretching_constant_eV_per_Å2": 13.5}, {"to": "3 As", "distance_Å": 2.31, "stretching_constant_eV_per_Å2": 12.3}], "B's_neighbours_in_the_pure_crystal": [{"to": "4 As", "distance_Å": 2.07, "stretching_constant_eV_per_Å2": 8.2}], "principal_stiffnesses_against_moving_that_atom_alone_eV_per_Å2": {"Cr": [14.4, 14.4, 21.1], "B in the pure crystal": [16.8, 16.8, 16.8]}}, "HSE06": {"no_result": "Set in the endless crystal, the defect's force constants in HSE06 leave one distortion unstable, though the supercell showed no clear instability. So it lies too near an instability for harmonic scattering rates."}, "PBEsol": {"mean_conductivity_at_300_K_W_per_m_K": {"pure": 1250, "1e17 per cm³": 1210, "1e18 per cm³": 962, "1e19 per cm³": 365, "1e20 per cm³": 61.6, "1e21 per cm³": 8.26}, "defects_per_cm3_that_lower_it_by": {"a tenth": 3.5e+17, "half": 3.7e+18}, "with_1e20_defects_per_cm3": {"fall_at_300_K_percent": 95, "added_thermal_resistivity_at_300_K_m_K_per_kW": 15, "conductivity_at_300_K_with_part_of_the_scattering_W_per_m_K": {"the change of mass alone": 345, "the change of the bonds alone": 63.8}, "other_conductivities_W_per_m_K": {"at 200 K": {"pure": 2250, "with_defects": 62.5}, "at 400 K": {"pure": 770, "with_defects": 59.4}, "at 600 K": {"pure": 382, "with_defects": 53.9}, "with boundaries that limit free paths to 20 nm, at 300 K": {"pure": 24.3, "with_defects": 15.9}, "with boundaries that limit free paths to 100 nm, at 300 K": {"pure": 108, "with_defects": 35.4}, "with boundaries that limit free paths to 1000 nm, at 300 K": {"pure": 569, "with_defects": 53.4}}, "below_which_half_of_the_heat_is_carried_by_relaxation_times_at_300_K": {"frequency_THz": {"pure": 5.4}, "free_path_nm": {"pure": 840}}, "mean_scattering_rates_of_phonons_at_300_K_per_ns": {"1.5 THz": {"by_their_mass_alone": 0.083, "in_the_pure_crystal": 3.5}, "2 THz": {"by_their_mass_alone": 0.3, "in_the_pure_crystal": 7.3}, "3 THz": {"by_their_mass_alone": 2.4, "in_the_pure_crystal": 6.9}, "4 THz": {"by_their_mass_alone": 16, "in_the_pure_crystal": 4.9}, "6 THz": {"by_their_mass_alone": 11, "in_the_pure_crystal": 4.0}, "8 THz": {"by_their_mass_alone": 4.4, "in_the_pure_crystal": 11}}}, "lowest_resonance": {"frequency_THz": 0.94}, "the_guest's_neighbours": [{"to": "4 As", "distance_Å": 2.29, "stretching_constant_eV_per_Å2": 12.5}], "B's_neighbours_in_the_pure_crystal": [{"to": "4 As", "distance_Å": 2.07, "stretching_constant_eV_per_Å2": 8.4}], "principal_stiffnesses_against_moving_that_atom_alone_eV_per_Å2": {"Cr": [14.4, 14.4, 19.6], "B in the pure crystal": [16.6, 16.6, 16.6]}}}, "structure": {"host": {"cell_in_Å": {"r²SCAN": {"a": 4.787}, "HSE06": {"a": 4.768}, "PBEsol": {"a": 4.778}}, "sites_in_r²SCAN": [["B", "4a", 0.0, 0.0, 0.0], ["As", "4c", 0.25, 0.25, 0.25]], "starting_structure": "a measured one from the Crystallography Open Database"}, "the_guest's_place_in_r²SCAN_as_fractions_of_the_cell": [0.984, 0.985, 0.015], "nearby_atoms_in_r²SCAN_in_Å_from_the_guest_with_x_along_a_and_y_in_the_plane_of_a_and_b": [["Cr", 0.0, 0.0, 0.0], ["As", -1.32, -1.33, 1.33], ["As", 1.4, 1.4, 1.19], ["As", -1.18, 1.4, -1.4], ["As", 1.4, -1.19, -1.4], ["B", -2.39, -2.39, -0.06], ["B", 0.07, -2.39, 2.39], ["B", -2.39, 0.06, 2.39], ["B", -2.34, 0.08, -2.49], ["B", 2.5, 0.08, 2.34], ["B", 2.5, -2.34, -0.07], ["B", 0.08, -2.34, -2.49], ["B", -2.34, 2.49, -0.07], ["B", 0.08, 2.49, 2.34], ["B", 2.53, 2.52, -0.08], ["B", 0.09, 2.53, -2.52], ["B", 2.53, 0.08, -2.52]]}, "notes": {"on all the methods": ["These values are for this defect alone, spread at random, with no clusters or precipitates. The higher concentrations may be far more than the crystal can dissolve.", "Scattering by the defect's spin, or by its hopping between equivalent distortions, is left out.", "Spin–orbit coupling is left out.", "In r²SCAN, the added resistivity at 1e20 per cm³ changes by 5.1% without the finest mesh of wavevectors, by relaxation times, and by 3% if the second neighbours' own force constants come from the strain alone.", "In the small supercell, one k-point leaves a force of up to 0.50 eV/Å in r²SCAN on the structure that was relaxed with several. So the defect feels its periodic images strongly there, and the other methods' differences from r²SCAN are less sure.", "The pure crystal's own force constants and scattering rates were calculated once beforehand, in 80 core-hours, which the runs below leave out."], "on r²SCAN": ["The guest is held so loosely that it would move by 0.20 Å (root mean square) along its softest direction at 300 K, against 0.06 Å in the pure crystal. Harmonic force constants describe that poorly, so these values are rough."], "on PBEsol": ["The guest is held so loosely that it would move by 0.19 Å (root mean square) along its softest direction at 300 K, against 0.06 Å in the pure crystal. Harmonic force constants describe that poorly, so these values are rough."]}, "run_times": ["r²SCAN relaxation in VASP, 4 runs (64 to 216 atoms): 198 to 1,618 s each on 32 vCPUs (AMD EPYC, Intel Xeon).", "r²SCAN relaxation in VASP (64 atoms): 105 s on 16 vCPUs (AMD EPYC).", "r²SCAN force constants in VASP (64 atoms): 1,476 s on 16 vCPUs (AMD EPYC).", "the change in the force constants, and the supercell's stability, 4 runs: 1 to 3 s each on 4 vCPUs (AMD EPYC, Intel Xeon).", "r²SCAN force constants in VASP, 4 runs (216 atoms): 1,227 to 2,109 s each on 32 vCPUs (AMD EPYC).", "the T-matrix, and the Boltzmann equation in phono3py, 2 runs: 259 to 372 s each on 16 vCPUs (AMD EPYC, Intel Xeon).", "the scattering's phase shifts, for any resonances, 2 runs: 97 to 113 s each on 16 vCPUs (AMD EPYC).", "HSE06 relaxation in VASP (64 atoms): 1,019 s on 16 vCPUs (AMD EPYC).", "HSE06 single point, with the orbitals' phases, in VASP (64 atoms): 258 s on 16 vCPUs (Intel Xeon).", "HSE06 force constants in VASP, 2 runs (64 atoms): 1,486 to 2,554 s each on 16 vCPUs (AMD EPYC).", "the T-matrix, and the Boltzmann equation in phono3py, with no result: 22 s on 16 vCPUs (AMD EPYC).", "PBEsol relaxation in VASP (64 atoms): 194 s on 16 vCPUs (Intel Xeon).", "PBEsol force constants in VASP (64 atoms): 363 s on 16 vCPUs (AMD EPYC)."]}